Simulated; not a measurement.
{"formula": "KLiTe", "space_group": "P4/nmm", "property": "large polarons", "method": {"name": "r²SCAN+rVV10, by Fröhlich's model and Feynman's solution of it, from the band masses, the Born charges and the vibrations at Γ, with the response to a field in r²SCAN", "program": "dft", "known_error": "In our tests on six simple semiconductors and halides, the electrons' coupling lay within 20% of the value that follows from measurements in five (listed by Devreese, arXiv:cond-mat/0004497) and was half of it in CuCl (whose measured phonon we took from memory), and holes, edges of d or f bands and compounds of Pb, Bi or Po weren't tested."}, "notes": ["Spin–orbit coupling is left out. Where an edge is made of the levels of Te, other than s levels, it can change that carrier's mass severalfold, and the other values change with the mass.", "Masses are in electron masses, at the polar phonons' energy from each band edge, and α is the Fröhlich coupling. The model leaves out short-range forces, which can trap a carrier whatever its α.", "The remaining notes are on the crystal's structure and ground state.", "The gap in r²SCAN+rVV10 is typically 20 to 30% too narrow, by our tests.", "With spin–orbit coupling a gap in r²SCAN+rVV10 is usually too narrow, so it needn't be nearer the real one than the gap without."], "caution": "The crystal's structure or ground state is in some doubt; see the notes after the results.", "values": {"electron_frohlich_coupling": 1.38, "electron_polaron_binding_meV": 35, "electron_polaron_mass_m_e": 0.34, "hole_frohlich_coupling": null, "hole_polaron_binding_meV": null, "hole_polaron_mass_m_e": null, "mean_longitudinal_polar_phonon_meV": 25}, "structure": {"origin_choice": 2, "cell": {"a": 4.806, "c": 7.647}, "sites": [["K", "2c", 0.25, 0.25, 0.3355], ["Li", "2a", 0.75, 0.25, 0], ["Te", "2c", 0.25, 0.25, 0.7999]], "relaxed_in": "r²SCAN+rVV10", "starting_structure": "a measured one from the Crystallography Open Database"}, "ground_state": {"method": "r²SCAN+rVV10", "program": "dft", "energy_above_hull_meV_per_atom": 0, "magnetic_order": "none"}, "notes_on_the_results": {"notes": ["ε∞ is 4.12 and ε₀ is 7.64, and 1/ε∞ − 1/ε₀, as a mean over directions, is 0.112. The longitudinal polar modes that screen most lie between 16 and 37 meV.", "Electrons, at Γ: the conductivity mass is 0.26, and α uses ⟨√m⟩² = 0.26. Summed over the polar modes, α is 1.38, and with a mean phonon of 25 meV the length √(ħ/2mω) is 24.2 Å. The polaron is bound by 34.6 meV, and its mass is 0.34.", "Holes, at Γ: the conductivity mass is 1.4, and α uses ⟨√m⟩² = 1.4, over 2 bands. Summed over the polar modes, α is 3.30, and with a mean phonon of 24 meV the length √(ħ/2mω) is 10.7 Å. The polaron is bound by 81.8 meV, and its mass is 4.9. With the band's anisotropy, the coupling is taken to add to the polaron's mass as α = 4.83 would in a round band. The bands' mixing, which is left out, would make the polaron heavier. By direction and band, the masses run from about 0.26 to 29 or more, so one mass stands for them only roughly. None of these numbers for the holes counts as a value, since in r²SCAN+rVV10 another valley at Z, or a flat stretch of the band, lies within 0.05 eV of their edge, and the model leaves that out.", "The remaining notes are on the crystal's structure and ground state.", "Learned potentials relaxed some other structures of this formula and put them higher, and DFT didn't calculate them, so one may still be lower."]}, "run_times": {"this_property": ["r²SCAN+rVV10 finite-difference Γ-point phonons with their ground state (6 atoms, 75 k-points): 11 s on 16 vCPUs (Intel Xeon).", "r²SCAN DFPT permittivity and Born charges with their ground state (6 atoms, 75 k-points, further k-points of its own for the field's response): 20 s on 4 vCPUs (Intel Xeon).", "r²SCAN+rVV10 single point with band energies, 3 runs (6 atoms, 75 k-points): from 5 s (bands at 3 k-points) to 11 s (bands at 49 k-points) on 4 vCPUs (Intel Xeon), summing to 21 s.", "Together these used 5.7 vCPU-minutes."]}}